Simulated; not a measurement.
{"formula": "Sr2RhIr3", "space_group": "R-3m", "property": "phonon-limited electrical resistivity", "method": {"name": "An attempt at harmonic phonons and their coupling to each spin's electrons by linear response in PBEsol, without spin–orbit coupling", "program": "dft", "known_error": "It leaves out magnons and disorder of the spins, and in our tests it gave 0.24 to 0.79 times the measured resistivities of seven magnets that are ordered at 300 K, and Fe's current a polarisation of 21%, against 77% measured in a film (arXiv:2412.20531)."}, "notes": ["It's in PBEsol since we don't run r²SCAN's linear response on magnets."], "caution": "The crystal's structure or ground state is in some doubt; see the notes after the results.", "values": {"resistivity_300K_microohm_cm": null}, "structure": {"cell": {"a": 5.382, "c": 13.64}, "sites": [["Sr", "6c", 0, 0, 0.3756], ["Rh", "3a", 0, 0, 0], ["Ir", "9d", 0.5, 0, 0.5]], "relaxed_in": "r²SCAN", "starting_structure": "a calculated one from the Alexandria database"}, "ground_state": {"method": "r²SCAN", "program": "dft", "energy_above_hull_meV_per_atom": 30, "magnetic_order": "antiferromagnetic", "kind_of_order_is_decided_in_this_method": false}, "notes_on_the_results": {"notes": ["No value is given. PBEsol loses its moments, so the response would be of another state than the ground state's. Either state may be the real one.", "The remaining notes are on the crystal's structure and ground state.", "The magnetic order is undecided, since the lowest states are too close to rank with confidence. DFT often gives a metal weak moments that the real one lacks, so this one's may not be real.", "Spin–orbit coupling takes the ground state's density of states at the Fermi level from 0.73 to 0.92 per eV per atom. So large a change may come from a sharp peak, and is then unreliable.", "The moments vanish in a run with spin–orbit coupling, so the magnetic order that is given may exist only without it."]}, "run_times": {"this_property": ["PBEsol single point, 2 runs (12 atoms): 9 s (49 k-points, spin-polarised) and 17 s (500 k-points) on 4 vCPUs (Intel Xeon).", "PBEsol single point (12 atoms, 500 k-points, spin-polarised): 17 s on 16 vCPUs (Intel Xeon).", "PBEsol relaxation (12 atoms, 196 k-points, 5 steps): 16 s on 4 vCPUs (Intel Xeon).", "Together these used 7.3 vCPU-minutes."]}}